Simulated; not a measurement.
{"formula": "K3Ag2Cl6", "space_group": "I4/mmm", "property": "electric field gradients and quadrupole couplings", "method": {"name": "r²SCAN+rVV10", "program": "dft", "known_error": "In our tests on 74 crystals, 83 quadrupole couplings of various elements lay typically 10% from the measured ones, and within 25% four times in five, though small ones can be far off."}, "notes": ["The gradients are for atoms at rest. Vzz is the tensor's principal value of largest size. A coupling is the size of eQVzz/h, for the isotope's tabulated quadrupole moment Q (Stone, IAEA, INDC(NDS)-0833, 2021). A site's number counts its element's sites in the structure's order."], "caution": "Some of these results are doubtful; see the notes after them.", "values": {"sites": {"K1": {"Vzz_1e21_V_per_m2": -0.56, "asymmetry": 0.0, "isotope": "39K", "quadrupole_coupling_size_MHz": 0.819, "highest_NQR_line_MHz": 0.41}, "K2": {"Vzz_1e21_V_per_m2": -0.82, "asymmetry": 0.0, "isotope": "39K", "quadrupole_coupling_size_MHz": 1.2, "highest_NQR_line_MHz": 0.599}, "Ag": {"Vzz_1e21_V_per_m2": -5.72, "asymmetry": 0.0}, "Cl1": {"Vzz_1e21_V_per_m2": 3.93, "asymmetry": 0.0, "Vzz_axis": "along c (towards a neighbouring Ag)", "isotope": "35Cl", "quadrupole_coupling_size_MHz": 7.75, "highest_NQR_line_MHz": 3.88}, "Cl2": {"Vzz_1e21_V_per_m2": 17.6, "asymmetry": 0.08, "Vzz_axis": "at right angles to c (towards a neighbouring Ag)", "isotope": "35Cl", "quadrupole_coupling_size_MHz": 34.8, "highest_NQR_line_MHz": 17.4}}}, "structure": {"cell": {"a": 4.949, "c": 24.847}, "sites": [["K", "2a", 0, 0, 0], ["K", "4e", 0, 0, 0.1797], ["Ag", "4e", 0, 0, 0.4075], ["Cl", "4e", 0, 0, 0.3016], ["Cl", "8g", 0, 0.5, 0.079]], "relaxed_in": "r²SCAN+rVV10", "starting_structure": "a calculated one from the Alexandria database"}, "ground_state": {"method": "r²SCAN+rVV10", "program": "dft", "energy_above_hull_meV_per_atom": 21, "magnetic_order": "none"}, "notes_on_the_results": {"notes": ["By Löwdin's projections, Cl1's p orbital along the axis of Vzz holds 1.88 electrons, and the two across it 1.94 each on average; Cl2's p orbital along the axis of Vzz holds 1.70 electrons, and the two across it 1.96 each on average. These counts move charge from anions to cations, so they compare only between sites with like neighbours, and to about 0.03 electron. In our tests such counts followed large changes of a gradient, but not always those of about 10%.", "At K1, K2 and Ag, a coarser mesh of k-points may change the gradient by up to a quarter, or by 0.04 × 10²¹ V/m² where it is small.", "The remaining notes are on the crystal's structure and ground state.", "By the formula's charges, there are holes on its Ag or its anions, which r²SCAN+rVV10 may spread too far. So the real crystal may have moments or a gap, as most other salts with such holes do in our calculations."]}, "run_times": {"this_property": ["r²SCAN+rVV10 single point with electric field gradients (11 atoms, 675 k-points): 10 s on 16 vCPUs (Intel Xeon).", "r²SCAN+rVV10 single point with electric field gradients (11 atoms, 288 k-points): 26 s on 4 vCPUs (Intel Xeon).", "r²SCAN+rVV10 single point (11 atoms, 288 k-points): 27 s on 4 vCPUs (Intel Xeon).", "Together these used 6.2 vCPU-minutes."]}}